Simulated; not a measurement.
{"fragment": "Al(CH3)3", "formula": "AlC3H9", "covered_by": "acac*, 3 in the cell, or 1.7 a nm²", "abbreviations": {"acac": "acetylacetonate, C5H7O2"}, "face": "Rh(211)", "about": "Part of a network of reactions for the thermal atomic layer deposition of Rh on itself. The slab was cut from the crystal at rev-vdW-DF2's lattice (a = 3.811 Å), and is 8.4 Å thick, with its lowest 50% of atoms held. It has (111) terraces three atoms wide, between (100) steps. In rev-vdW-DF2's tests of this slab with Cl, CO and an adatom, a finer k-mesh than the energies' moved an energy of adsorption by up to 0.02 eV (1.3%), a wider cell (where the site was the same) by 0.006 eV (0.4%), and more held layers by 0.03 eV (1.7%), where the percentages are of those energies' mean size. The clean slab has no moment in rev-vdW-DF2, but r²SCAN+rVV10 has a magnetic state that is 2 meV an atom lower, which isn't used.", "method": "Plane-wave PAW DFT in our DFT code. rev-vdW-DF2 made the structures and vibrations, from starts that learned potentials proposed, and r²SCAN+rVV10, optB88-vdW and RPBE are single points on those structures. optB88-vdW is close kin to rev-vdW-DF2, so their agreement shows little. RPBE has no dispersion, so it binds large fragments too weakly, to the slab and to each other. A star marks what is adsorbed. Energies are electronic, with no zero-point energy unless they say so. PET-MAD ran with D3 dispersion. The slab is Rh120, with its lowest 60 atoms held, in a cell of 1.78 nm² by 27.5 Å, with a dipole correction. Its k-mesh is 2×2 shifted for structures and 2×2 shifted for energies, which are extrapolated from a Gaussian smearing of 0.2 eV. Each energy had a search for lower electronic states. rev-vdW-DF2's also tested for a magnet, and the other methods have spin only where it found one. In a bond or a structure the slab's atoms are marked (s) and the layer's (l), and z is from the slab's highest atom under the layer alone. Atoms count as bonded within 1.22 times the sum of their covalent radii plus 0.1 Å, and hollows of different stacking aren't told apart. Wavenumbers are with the slab held still, so by the reduced mass the stretch of a bond to one of its atoms is too low, by up to about half where that atom is much the lighter. The layer is held still too, so the stretch of a heavy atom's bond to one of its light atoms can be several times too low. The layer's copies are spectators, and whatever the equation names is added to them. Every structure has that same count, which stay whole on the slab but are arranged anew, and its energy is taken against the layer alone, as its own search arranged it, which needn't be the lowest way. What is added can squeeze the spectators into the rest of a small cell, which can cost more than on a wide face at this coverage. Only a metal atom that is added, bare or in a complex, may bond to spectators, and not if one of its ligands is their like. Any other bond to one counts as another species, and so as another step. Whether such a layer would form, or last at a process's temperature, isn't tested here.", "the_layer_alone_in_rev-vdW-DF2": {"copies_by_their_bonds": {"C to 1 Rh (×2); O to 1 Rh (×2)": 2, "C to 1 Rh (×3); O to 1 Rh (×2)": 1}}, "known_errors": ["Against 9 binding energies of H, O and small molecules on Ru, Rh and Ir, derived from measurements, the mean absolute error was 0.33 eV (29% of the mean size) in rev-vdW-DF2, 0.49 (43%) in r²SCAN+rVV10, 0.33 (29%) in optB88-vdW and 0.29 (25%) in RPBE. In rev-vdW-DF2, all of them were too strong. RPBE's error is mostly that of NH₃ and two alkanes, which it binds too weakly or not at all. In rev-vdW-DF2, 7 differences between them of over 0.2 eV (0.61 on average) were 25% off, and 100% had the right sign. So rev-vdW-DF2 missed our pass mark (0.2 eV and 25%, with differences under 50% off and 85% right in sign). Trends between faces are barely tested. No measured case had a halogen, a precursor or a large ligand, or was on Mo or a compound.", "In all 26 whole reactions that were checked against tabulated enthalpies (of metal halides, carbonyls and RuO₄), all four methods put the way from the gaseous precursor to the film too far uphill, by a mean 1.6 to 1.9 eV a molecule (47% to 57% of the mean size). Their spread doesn't show this error, and how it's shared among the steps is unknown.", "That check is of clean faces. Among spectators only two values were checked, water's binding among O on Ru and CO's barrier to burning among O on Rh (with 0.44 of a layer, against the measured 0.5), and the mean absolute error was 0.18 eV (20% of the mean size) in rev-vdW-DF2, 0.33 (37%) in r²SCAN+rVV10, 0.18 (21%) in optB88-vdW and 0.27 (30%) in RPBE. These are too few for a pass.", "A lower arrangement may exist. A fragment that is no step's reactant has seldom had such a start.", "Of 161 random states and tops on covered faces, a search twice as long from another seed found one lower by over 0.1 eV for 29 (18%), by 1.12 eV at most, and only a higher one for 25. It found one for 1 of the 2 that had none.", "In 14 random cases with no spin in the narrower cells, VASP's r²SCAN+rVV10 gave the saddles' heights over their two ends within 0.008 eV of this program's on average (1.0% of their mean size), and 0.04 eV at worst."], "search": "The learned potential PET-MAD relaxed 56 starts, and then 32 changes to the lowest. The starts brought the free molecule down onto the layer or into a hole in it, or took its poses from the clean face, so a lower form may lie behind a barrier. Some were set aside, as it broke up (17 starts). Another learned potential relaxed the lowest again. DFT relaxed 5 of the proposed structures.", "reaction": "Al(CH3)3(g) → Al(CH3)3*", "its_energy_eV": {"covered": {"rev-vdW-DF2": -2.54, "r²SCAN+rVV10": -2.92, "optB88-vdW": -2.55, "RPBE": -0.94, "range": "1.98 eV, 88% of their mean size (0.38 eV without RPBE)", "signs": "agree"}}, "in_rev-vdW-DF2": {"bonded": "Al to 3 Rh; C to 1 Rh (×2)", "bonds_to_the_slab_Å": {"Al1–Rh(s)": [2.43, 2.5, 2.55], "C6–Rh(s)": [2.13], "C10–Rh(s)": [2.18]}, "own_bonds_Å": {"Al1–C2": 1.97, "Al1–C6": 2.42, "Al1–C10": 2.25}, "bader_charge_e": 0.77, "bader_charges_e": {"Al1": 2.14, "C2": -0.71, "C6": -0.34, "C10": -0.45}, "work_function_eV": {"the_layer_alone": 4.52, "with_it": 4.38}, "wavenumbers_cm-1": "71 77 94 123 127 150 168 180 226 247 275 304 417 430 578 629 635 666 678 705 725 1172 1177 1206 1352 1378 1395 1399 1406 1424 2849 2862 2924 2976 2977 2997 3009 3047 3048", "to_the_nearest_spectators_Å": ["H7–O(l) 2.12", "H12–H(l) 2.24", "H4–H(l) 2.45"], "structure_Å": "Al1 0.00 0.00 1.57; C2 -1.21 -0.55 3.02; H3 -0.66 -1.00 3.86; H4 -1.77 0.31 3.42; H5 -1.93 -1.30 2.66; C6 2.24 -0.80 1.99; H7 2.79 -1.75 2.07; H8 1.61 -0.76 2.90; H9 2.93 0.06 2.00; C10 0.79 2.01 2.18; H11 0.92 1.26 3.00; H12 1.73 2.58 2.22; H13 -0.04 2.67 2.47; Rh(s) -0.93 -0.05 -0.80; Rh(s) 0.91 1.74 0.02; Rh(s) 1.55 -0.96 -0.03; O(l) 2.77 -3.86 1.94; H(l) 3.50 3.87 1.75; H(l) -3.72 0.27 1.93"}, "notes": ["So that value says nothing of the layer's effect, and isn't given."], "doubts": ["Some of these results are doubtful; see the notes after them."], "notes_on_the_results": {"doubts": ["In rev-vdW-DF2 1 of 5 starts of Al(CH3)3* didn't stay as they were. The lowest of those became Al(CH3)2* + CH3*, 0.25 eV above the given state, which may be short-lived.", "On PET-MAD 17 of 56 starts of Al(CH3)3* broke up, so it may split where it reaches the slab, as most of those starts put it in a ready hole in the layer. Its state is only the lowest that stayed whole."]}, "run_times": ["a search for a fragment's layers with the learned potential PET-MAD (260 atoms): 11,988 s on 16 vCPUs (AMD EPYC).", "anneals by molecular dynamics, and relaxations with a learned potential, and not DFT (162 atoms): 139 s on one shared H100.", "relaxations with a learned potential, and not DFT, 2 runs (162 to 175 atoms): 2 to 3 s each on one shared H100.", "rev-vdW-DF2 relaxation of a slab in our DFT code, 9 runs (162 to 175 atoms): 449 to 2,615 s each on 16 vCPUs (AMD EPYC, Intel Xeon).", "rev-vdW-DF2 single point on a slab in our DFT code, with a search for lower electronic states, 5 runs (162 to 175 atoms): 105 to 1,336 s each on 16 vCPUs (AMD EPYC, Intel Xeon).", "a search for a fragment's poses with the learned potential PET-MAD (133 atoms): 3,370 s on 16 vCPUs (Intel Xeon).", "a search for a fragment's poses among spectators with the learned potential PET-MAD (175 atoms): 3,411 s on 16 vCPUs (Intel Xeon).", "r²SCAN+rVV10 single point on a slab in our DFT code, with a search for lower electronic states, 4 runs (162 to 175 atoms): 385 to 1,139 s each on 16 vCPUs (AMD EPYC, Intel Xeon).", "optB88-vdW single point on a slab in our DFT code, with a search for lower electronic states, 4 runs (162 to 175 atoms): 138 to 428 s each on 16 vCPUs (AMD EPYC, Intel Xeon).", "RPBE single point on a slab in our DFT code, with a search for lower electronic states, 4 runs (162 to 175 atoms): 85 to 211 s each on 16 vCPUs (AMD EPYC, Intel Xeon).", "rev-vdW-DF2 force constants of an adsorbate by finite differences in our DFT code, 3 runs (175 atoms): 2,103 to 3,978 s each on 16 vCPUs (Intel Xeon).", "rev-vdW-DF2 relaxation with a molecule's height held in our DFT code, with the learned potential PET-MAD choosing the steps, 2 runs (175 atoms): 713 to 751 s each on 16 vCPUs (AMD EPYC, Intel Xeon).", "a run of our DFT code that needed more memory (175 atoms): 1,687 s on 16 vCPUs (Intel Xeon).", "rev-vdW-DF2 single point on a slab in our DFT code, with a search for lower electronic states (175 atoms): 417 s on 32 vCPUs (AMD EPYC)."]}